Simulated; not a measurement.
{"formula": "La2GeTe", "space_group": "Pmmn", "property": "Bader charges", "method": {"name": "r²SCAN+rVV10, with Bader's analysis of the density", "program": "our DFT code", "known_error": "In our tests on over 100 crystals, our DFT code's and VASP's mean charges of an element differed by 0.01 e in the median, and by about 0.3 e at most, in perchlorates, where our DFT code's match a calculation with all the electrons."}, "notes": ["A Bader charge is not an oxidation state: in a salt it's usually smaller, and in an alloy it also counts how the atoms share the space.", "Our own script averages the atoms' charges, and gives any maximum of the density on a bond between two like atoms of a non-metal or metalloid to those atoms.", "Electrons between the atoms, as in an electride, count as an atom's unless the density has a maximum there.", "The values leave out spin–orbit coupling."], "caution": "The crystal's structure or ground state is in some doubt; see the notes after the results.", "structure": {"origin_choice": 2, "cell": {"a": 4.473, "b": 6.375, "c": 9.131}, "sites": [["La", "2a", 0.25, 0.25, 0.109], ["La", "2a", 0.25, 0.25, 0.6498], ["Ge", "2b", 0.25, 0.75, 0.1265], ["Te", "2b", 0.25, 0.75, 0.6201]], "relaxed_in": "r²SCAN+rVV10", "starting_structure": "a calculated one from the Alexandria database"}, "values": {"mean_charges_e": {"La": 1.57, "Ge": -1.83, "Te": -1.3}, "mean_basin_volumes_Å3": {"La": 24.4, "Ge": 38.5, "Te": 42.8}}, "ground_state": {"method": "r²SCAN+rVV10", "program": "our DFT code", "energy_above_hull_meV_per_atom": 18, "magnetic_order": "none"}, "notes_on_the_results": {"notes": ["The remaining notes are on the crystal's structure and ground state.", "The crystal lies 18 meV per atom above another structure of this formula, one from Alexandria in space group R-3m.", "The ground state's bands, in r²SCAN+rVV10, touch or overlap only slightly, and that functional can close a real gap."]}, "run_times": {"this_property": ["Our DFT code, r²SCAN+rVV10 single point with Bader charges (8 atoms, 336 k-points): 14 s on 16 vCPUs (AMD EPYC)."]}}